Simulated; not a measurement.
{"formula": "YPt2CuGa", "space_group": "I-4m2", "property": "relaxed structure and formation energy", "method": {"name": "r²SCAN", "program": "our DFT code", "known_error": "On alloys and other crystals with few anions or none in our tests, it missed measured formation enthalpies by 0.05 eV per atom and volumes by 1.5% on average. Its competing phases and elements may have used any of our builds. Put on one zero, their energies agreed within 0.13 meV per atom in nine of ten, but about one magnetic run in fifty ended in another state."}, "notes": ["A learned potential took the relaxation's first steps, and DFT finished it. No distortion of lower symmetry was looked for, except any that an order of spins or orbitals brings, so the crystal may be unstable against one.", "The values with spin–orbit coupling rest on a further run, with no atom moved. All the others leave it out. In our tests on six compounds, our DFT code and VASP differed by 0.01 eV per atom on average in the coupling's effect on the formation energy.", "The hull is built from a list of measured and predicted phases of these elements, in the same method. Most of those were relaxed by a learned potential and then loosely by DFT, which in a few left the potential's cell as it was.", "In our tests the cohesive energies of 22 transition metals missed by 0.4 eV per atom on average, and a compound carries its elements' errors in proportion.", "The states at the Fermi level are averaged over about 0.1 eV.", "The formation energy is relative to hcp Y (ferromagnetic in r²SCAN, unlike the real metal; the moments lower that metal by about 40 meV per Y atom), fcc Pt, fcc Cu and α-Ga.", "Our list of phases has no other structure of this formula, so none was compared."], "structure": {"cell": {"a": 3.787, "c": 12.384}, "sites": [["Y", "2a", 0, 0, 0], ["Pt", "4e", 0, 0, 0.3907], ["Cu", "2c", 0, 0.5, 0.25], ["Ga", "2d", 0, 0.5, 0.75]], "relaxed_in": "r²SCAN", "before_relaxation": {"source": "a calculated one from the Alexandria database", "space_group": "I-4m2", "cell": {"a": 3.799, "c": 12.625}, "sites": [["Y", "2a", 0, 0, 0], ["Pt", "4e", 0, 0, 0.3921], ["Cu", "2c", 0, 0.5, 0.25], ["Ga", "2d", 0, 0.5, 0.75]]}}, "values": {"formation_energy_eV_per_atom": -0.844, "energy_above_hull_meV_per_atom": 78, "cohesive_energy_eV_per_atom": 5.29, "band_gap_eV": 0.0, "states_at_fermi_level_per_eV_per_atom": 0.4, "unenhanced_sommerfeld_coefficient_mJ_per_K2_per_mol_of_atoms": 0.95, "density_g_per_cm3": 11.45, "volume_Å3_per_atom": 17.76, "magnetic_order": "none", "formation_energy_with_spin_orbit_eV_per_atom": -0.82, "band_gap_with_spin_orbit_eV": 0.0, "states_at_fermi_level_with_spin_orbit_per_eV_per_atom": 0.41, "dimensions_of_bonding": 3, "is_polar": false, "nearest_neighbours_Å": {"Pt–Cu": 2.57, "Pt–Ga": 2.57, "Y–Pt": 3.0}, "neighbours": {"Y": "8 Pt at 3.00 Å [distorted cube]", "Pt": "2 Cu at 2.57 Å, 2 Ga at 2.57 Å, 1 Pt at 2.71 Å and 4 Y at 3.00 Å", "Cu": "4 Pt at 2.57 Å and 4 Ga at 2.68 Å", "Ga": "4 Pt at 2.57 Å and 4 Cu at 2.68 Å"}, "shortest_distances_of_other_pairs_Å": {"Y–Cu": 3.63, "Y–Ga": 3.63, "Y–Y": 3.79, "Cu–Cu": 3.79, "Ga–Ga": 3.79}, "lowest_mixture_of_other_formulas": [{"formula": "Y6Pt13Ga4", "space_group": "Im-3m", "share_of_atoms": 0.46, "formation_energy_eV_per_atom": -1.173}, {"formula": "Y4Pt7Ga6", "space_group": "Im-3m", "share_of_atoms": 0.34, "formation_energy_eV_per_atom": -1.127, "structure_is_from": "our own calculations"}, {"formula": "Cu", "share_of_atoms": 0.2}], "energy_above_that_mixture_meV_per_atom": 78}, "notes_on_the_results": {"notes": ["No lower state came from starting with parallel spins."]}, "run_times": {"relaxation_and_ground_state": ["The learned potential PET-MAD, first guess at the structure, which DFT may not use (5 atoms): 17 s on 4 vCPUs (Intel Xeon).", "Our DFT code, r²SCAN single point, 5 runs (5 atoms): from 9 s (400 k-points, light settings) to 15 s (972 k-points) on 4 vCPUs (Intel Xeon), summing to 60 s.", "Our DFT code, r²SCAN relaxation (5 atoms, 400 k-points, 5 steps): 21 s on 4 vCPUs (Intel Xeon).", "Our DFT code, r²SCAN single point with band energies (5 atoms, 512 k-points, bands at 210 k-points): 46 s on 4 vCPUs (Intel Xeon).", "Our DFT code, r²SCAN single point with density of states (5 atoms, 243 k-points, 1,944-point k-mesh for the density of states): 21 s on 4 vCPUs (Intel Xeon).", "Our DFT code, r²SCAN+SOC single point with density of states (5 atoms, 243 k-points, 1,944-point k-mesh for the density of states): 25 s on 16 vCPUs (Intel Xeon).", "Together these used 18 vCPU-minutes."]}}